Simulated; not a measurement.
{"property": "capture of carriers at a defect's level", "host": "monoclinic HfO₂", "formula": "HfO2", "space_group": "P2_1/c", "defect": "Te on a site of O", "symbol": "Te_O", "level": "(+3/+2)", "lies_on": "site 2 of O's 2 kinds (3 Hf at a mean 2.08 Å in the crystal)", "method": "Every value is calculated by DFT, and not measured, in our plane-wave PAW DFT code. Each is under its method's name: the screened hybrid HSE06; DD-r²SCAN, which is r²SCAN with a share of 1/ε∞ = 0.22 of unscreened exact exchange; the middle-range hybrid HISS; or plain r²SCAN, whose gap is too narrow. The cell has 144 sites, on r²SCAN's lattice, with one mean-value k-point and smooth cutoffs centred on 510 eV (HSE06 and HISS) and 540 eV (DD-r²SCAN and r²SCAN). Each charge's start came from a search of many sites, shapes and spins in r²SCAN and HSE06. HSE06 relaxed those starts. To find two states that a downhill path joins, one charge's structure is then given the other charge and relaxed. Each method relaxed both states at those spins, and followed each along the line through the minima, with closed shells kept unpolarised. Lower electronic states were searched for at both minima's structures, and not at the other points. The points take a looser SCF tolerance than the default, which moved a test's energy by under 0.2 meV. Where the carrier leaves its orbital on the defect, the difference of the two curves is extended as a straight line. Levels have Kumagai and Oba's correction (Phys. Rev. B 89, 195205), and count from that method's own band edges. The ions beyond the cell are added, as a second vibration that a point charge displaces, to the relaxation energies, Huang–Rhys factors, light, barriers and cross-sections. Cross-sections follow Alkauskas, Yan and Van de Walle (Phys. Rev. B 90, 075202), on each method's anharmonic curves. All take HSE06's electron–phonon coupling with the bands within 26 meV of the edge, uncorrected for the cell's charge, and a point charge's Sommerfeld factor at HSE06's harmonic mean mass. That analysis is by our own code. There is no spin–orbit coupling, dispersion term, vibrational entropy or narrowing of the gap by vibrations.", "lab_check": {"result": "This kind missed most of the marks that were set before it was compared with measurements. Only its levels passed. The figures are HSE06's, mostly for Si, Ge and GaN, and no gate oxide or silicon nitride was checked.", "levels": "Passed in HSE06 and DD-r²SCAN, and missed in the other two. 55 of 57 were found, and missed by 0.13 eV on average (10% of the gap), and by up to 0.67. DD-r²SCAN's missed by 0.13, HISS's by 0.18 and r²SCAN's by 0.28. Differences within a host missed by 0.14 eV, which is 90% of their mean size, though those over 0.2 eV had the right sign in 93% of pairs. The only three in oxides (Ga₂O₃ and ZnO) were all about 0.4 eV too shallow (34 to 71% of their depth). HSE06's gaps of GaN and AlN are 8% too narrow, and the other hybrids' 5 to 16% too wide. Oxides' gaps may be further off.", "relaxation_energies": "Missed. 20 were too large by 0.17 eV on average (53% of the measured mean), as an offset and not a factor, and the other hybrids' were larger still. In GaN about 0.07 eV of that comes from how the measured ones are defined. Changes within a host were good to 28%, and those over 0.1 eV had the right sign in 96% of pairs. Ten phonon energies were 37% too low, largely as they leave out the ions beyond the cell.", "light": "Missed. All 16 energies were too low, by 0.45 eV on average (17%; DD-r²SCAN's missed by 12% and HISS's by 11%) and by up to 1.3 in ZnO, though changes over 0.2 eV within a host all had the right sign. Ten widths in GaN were within 11% on average, but their order was unreliable.", "cross_sections": "Missed badly. 30 of 44 got a value. The 16 that release under three times their relaxation energy were off by a median factor of 10, and by up to 10⁵. The other 14 were off by a median factor of about 6,000, and by up to 10¹⁰ or more, nearly all too low, as were all 7 at attractive centres.", "barriers": "Missed. The cross-sections' own had a value for only 11, which missed by 0.02 eV on average, or as much as their size. Of the 16 classical barriers on the curves, 8 were under 0.1 eV, and the rest were 0.12 to 2.3 eV. So a high barrier or a small cross-section here doesn't show that the real capture is slow."}, "known_error": "A random sample, of 69 levels of 25 defects, was repeated in HSE06 in a cell about twice as large, at one k-point. In gaps over 2 eV the levels moved by 0.3% of the gap on average, the relaxation energies by 1.5% of their mean and the barriers by 5% of theirs. In narrower gaps those were 1.3%, 7% and 27%, the last mostly in a few cases. Cross-sections typically moved under twofold, but at worst by over 10⁵ (in Ge). By the later, fuller set of those repeats, about one in nine distances between the minima, and one in seven Huang–Rhys factors, moved by 10% or more. Searching 26 crossings in all coordinates changed their barriers by about 20% of their mean, and lowered 5 by over 0.1 eV. In a small cell, VASP's HSE06 repeated 172 sums of the two relaxation energies to 0.3% of their mean in the wider gaps, and to 0.5% in the narrower. In one more it ended in another electronic state, and was 55% higher. A barrier that rests on an extended curve is rough. Searching 47 defects again, with three times the random moves, found a state that was over 0.1 eV lower at 5 of their 154 stable charges (3%), all in oxides.", "definitions": "Q is the mass-weighted distance along the straight line from the higher charge's minimum (x = 0) to the lower's (x = 1). A charge's relaxation energy is its energy at the other's structure above its own minimum. Its phonon energy is from the cell's curvature along Q about that minimum, and its Huang–Rhys factor counts the phonons in its relaxation. A barrier on the curves is the least classical energy at which the two states meet, with the carrier at its band's edge. Tunnelling or a crossing off the line can make a real activation energy far lower, and a repulsive centre's field adds to it. Marcus's is (released − λ)²/4λ, for the mean relaxation energy λ, where the two are within twofold. A capture is inverted if it releases more than the final charge's relaxation energy. Light's energies are vertical ones, between the level and that band's edge. They're given where they lie in the gap and both charges keep the carrier on the defect, and don't show that it glows. A width is at half height, for a Gaussian. It takes one vibration along the line for all those in the cell, and so is narrower than they would give wherever soft and stiff ones both take part. A cross-section is for direct capture by many phonons alone, into one final structure, and is the coefficient over √(3kT/m), with the density-of-states mass. It leaves out capture through excited or hydrogen-like states, other vibrations, Auger capture and light, so a real one can be far larger. The carrier is taken to be in its band, though many oxides trap holes by themselves. A host's atom between the sites, with an empty site beside it, has sometimes just swung aside by about 1 Å, with its bonds whole. A small v is a vacancy.", "notes_with_values_in_HSE06_unless_they_name_another_method": ["In this host HSE06 traps a hole with no defect, about 0.11 eV from its band's edge. So a defect binds one only by as much as its level is deeper than that.", "Some of these results are doubtful; see the notes after them."], "band_gap_eV": {"HSE06": 5.72, "DD-r²SCAN": 6.58, "HISS": 6.58, "r²SCAN": 4.59}, "level_above_valence_band_eV": {"HSE06": 1.85, "DD-r²SCAN": 2.29, "HISS": 2.36, "r²SCAN": 1.18}, "distance_between_the_minima_u½Å": {"HSE06": 2.43, "DD-r²SCAN": 2.43, "HISS": 2.47, "r²SCAN": 2.34}, "longest_move_of_an_atom_Å": {"HSE06": 0.25, "DD-r²SCAN": 0.25, "HISS": 0.26, "r²SCAN": 0.23}, "part_of_each_relaxation_energy_from_ions_beyond_the_cell_eV": 0.28, "states": [{"charge": 3, "net_spin_μB": 1, "structure_in_HSE06": "One Te lies between the sites, with 3 O at 2.06 to 2.51 Å and 3 Hf at 2.64 to 2.87 Å. A 3-fold site of O is empty, 1.47 Å from the Te.", "relaxation_energy_eV": {"HSE06": 0.95, "DD-r²SCAN": 0.99, "HISS": 1.04, "r²SCAN": 0.87}, "phonon_energy_meV": {"HSE06": 32, "DD-r²SCAN": 33, "HISS": 33, "r²SCAN": 31}, "Huang_Rhys_factor": {"HSE06": 24.0, "DD-r²SCAN": 25.0, "HISS": 26.0, "r²SCAN": 22.0}}, {"charge": 2, "net_spin_μB": 0, "structure_in_HSE06": "One Te lies between the sites, with 3 O at 2.15 to 2.78 Å and 3 Hf at 2.60 to 2.81 Å. A 3-fold site of O is empty, 1.43 Å from the Te.", "relaxation_energy_eV": {"HSE06": 1.02, "DD-r²SCAN": 1.04, "HISS": 1.1, "r²SCAN": 0.93}, "phonon_energy_meV": {"HSE06": 32, "DD-r²SCAN": 32, "HISS": 33, "r²SCAN": 31}, "Huang_Rhys_factor": {"HSE06": 27.0, "DD-r²SCAN": 27.0, "HISS": 28.0, "r²SCAN": 24.0}}], "electron_capture": {"reaction": "Te_O(+3) + e⁻ → Te_O(+2)", "centre": "attractive", "energy_released_eV": {"HSE06": 3.87, "DD-r²SCAN": 4.29, "HISS": 4.22, "r²SCAN": 3.41}, "barrier_on_the_curves_eV": {"DD-r²SCAN": "over 2.5"}, "Marcus's_barrier_eV": {"HSE06": 2.11, "DD-r²SCAN": "over 2.5", "HISS": 2.3, "r²SCAN": 1.74}, "emitted_light_eV": {"HSE06": 2.85, "DD-r²SCAN": 3.24, "HISS": 3.11, "r²SCAN": 2.47}, "its_width_at_0_K_eV": {"HSE06": 0.52, "DD-r²SCAN": 0.52, "HISS": 0.54, "r²SCAN": 0.5}, "absorbed_light_that_frees_the_carrier_eV": {"HSE06": 4.82, "DD-r²SCAN": 5.27, "HISS": 5.26, "r²SCAN": 4.28}, "doubts_on_the_cross_section": "In HSE06 the capture releases over three times its relaxation energy, where one vibration gives far too little, and other routes usually take over. An attractive centre often captures much faster through its hydrogen-like states.", "direct_multiphonon_cross_section_at_300_K_cm²": {"HSE06": "under 1e-24", "DD-r²SCAN": "under 1e-24", "HISS": "under 1e-24", "r²SCAN": "under 1e-24"}, "in_HSE06": {"coupling_eV_per_u½Å": 0.0074, "coupling_taken_at": "Te_O(+2)", "Sommerfeld_factor_at_300_K": 31.0}}, "hole_capture": {"reaction": "Te_O(+2) + h⁺ → Te_O(+3)", "centre": "repulsive", "energy_released_eV": {"HSE06": 1.85, "DD-r²SCAN": 2.29, "HISS": 2.36, "r²SCAN": 1.18}, "barrier_on_the_curves_eV": {"r²SCAN": 0.03}, "Marcus's_barrier_eV": {"HSE06": 0.19, "DD-r²SCAN": 0.4, "HISS": 0.39, "r²SCAN": 0.02}, "emitted_light_eV": {"HSE06": 0.9, "DD-r²SCAN": 1.31, "HISS": 1.32, "r²SCAN": 0.31}, "its_width_at_0_K_eV": {"HSE06": 0.48, "DD-r²SCAN": 0.49, "HISS": 0.5}, "absorbed_light_that_frees_the_carrier_eV": {"HSE06": 2.87, "DD-r²SCAN": 3.34, "HISS": 3.46, "r²SCAN": 2.11}, "doubts_on_the_cross_section": "With the coupling at Te_O(+2) instead, HSE06 gives under 1e-24 cm². A point charge overstates the repulsion of so heavy or weakly screened a carrier.", "direct_multiphonon_cross_section_at_300_K_cm²": {"HSE06": 4.2e-23, "DD-r²SCAN": "under 1e-24", "HISS": "under 1e-24", "r²SCAN": 4.9e-21}, "in_HSE06": {"coupling_eV_per_u½Å": 0.0079, "coupling_taken_at": "Te_O(+3)", "Sommerfeld_factor_at_300_K": 6.9e-06, "coefficient_at_300_K_cm³_per_s": 2.8e-16, "cross_section_cm²": {"150 K": "under 1e-24", "450 K": 6.2e-22}, "its_activation_energy_near_300_K_eV": 0.17}}, "agreement_between_methods": {"the_level_lies": {"in the gap's lower half": "HSE06, DD-r²SCAN, HISS and r²SCAN"}, "the_lower_barrier_on_the_curves_is": {"the hole's": "HSE06, DD-r²SCAN, HISS and r²SCAN"}, "the_electron's_capture_is": {"inverted": "HSE06, DD-r²SCAN, HISS and r²SCAN"}, "the_hole's_capture_is": {"inverted": "HSE06, DD-r²SCAN, HISS and r²SCAN"}, "range_of_λ_among_the_hybrids_as_percent_of_its_mean": 9}, "atoms_in_HSE06": {"orbital_that_takes_the_carrier": "By Löwdin's projections at x = 0.5 and one k-point, which can make like atoms differ, it has 42% on Te1 (mostly p), 10% on O1 (mostly p), 10% on O5 (mostly p) and 6% on Hf2 (mostly d), and 2% on the half of the atoms that is furthest from the defect.", "columns": "atom | place at x = 0, in Å from the defect's middle | move to x = 1, in Å | moments at x = 0 and 1, in μB | Bader charges likewise", "nearest_atoms": ["Te1 | -0.06 -0.39 0.62 | 0.01 0.05 -0.02 | 0.39 0.00 | 0.64 0.17", "O1 | 0.63 -2.29 0.28 | 0.00 -0.04 -0.07 | 0.11 0.00 | -1.29 -1.32", "O2 | -0.34 1.26 1.94 | -0.07 0.10 0.01 | 0.05 0.00 | -1.32 -1.32", "Hf1 | -0.69 -0.33 -2.62 | -0.01 0.01 0.03 | 0.03 0.00 | 2.74 2.73", "O3 | -2.03 0.90 -1.49 | -0.07 0.02 -0.04 | 0.03 0.00 | -1.42 -1.43", "Hf2 | -1.28 2.16 0.13 | -0.01 -0.02 -0.02 | 0.07 0.00 | 2.68 2.66", "O4 | 1.12 -1.24 -2.11 | 0.01 0.01 -0.03 | 0.01 0.00 | -1.37 -1.37", "O5 | 0.14 -1.36 2.93 | -0.06 -0.16 0.18 | 0.14 0.00 | -1.32 -1.36", "Hf3 | 2.33 -0.68 -0.46 | -0.02 0.00 0.02 | 0.02 0.00 | 2.60 2.59", "O6 | 0.61 2.87 0.28 | 0.00 0.01 -0.01 | 0.01 0.00 | -1.36 -1.37", "O7 | 0.49 1.23 -3.16 | -0.01 0.02 0.01 | 0.00 0.00 | -1.36 -1.37", "Hf4 | -1.72 -0.31 2.81 | 0.08 -0.03 -0.01 | 0.02 0.00 | 2.71 2.70", "O8 | -2.73 0.82 1.13 | -0.02 -0.01 -0.02 | 0.00 0.00 | -1.41 -1.41", "Hf5 | 1.42 2.37 2.25 | -0.02 0.00 -0.01 | 0.00 0.00 | 2.77 2.77", "Hf6 | 0.93 -0.66 4.85 | 0.00 -0.04 0.02 | 0.01 0.00 | 2.79 2.78", "O9 | -0.24 -2.16 5.57 | -0.04 0.03 0.09 | 0.01 0.00 | -1.36 -1.35"]}, "curves_in_HSE06": {"columns": "x | Q in u½Å | the cell's energy in eV above its own minimum, of Te_O(+3) | of Te_O(+2). Brackets mark a point that the curve leaves out, as one charge's electrons are changing their state there or before it, and a dash one that wasn't obtained.", "points": ["-1.81 | -4.41 | 2.610 | 5.835", "-1.34 | -3.27 | 1.408 | 4.105", "-0.90 | -2.18 | 0.610 | 2.683", "-0.45 | -1.09 | 0.148 | 1.553", "0.00 | 0.00 | 0.000 | 0.733", "0.25 | 0.61 | 0.044 | 0.409", "0.50 | 1.22 | 0.174 | 0.180", "0.75 | 1.83 | 0.383 | 0.045", "1.00 | 2.43 | 0.668 | 0.000", "1.44 | 3.51 | 1.340 | 0.136", "1.93 | 4.70 | 2.301 | 0.594", "2.44 | 5.93 | (3.473) | 1.396", "2.97 | 7.23 | – | 2.597"]}, "host_crystal": {"primitive_cell_Å": ["5.1136 0.0000 -0.0068", "0.0000 5.1816 0.0000", "-0.8647 0.0000 5.2237"], "supercell_matrix": [[-1, 2, -1], [1, 2, 1], [2, -1, -1]], "nearest_image_Å": 12.4, "means_over_directions_in_r²SCAN": {"optical_permittivity": 4.55, "static_permittivity": 17.6, "mean_longitudinal_optical_phonon_meV": 83}, "masses_of_one_band_and_valley_in_HSE06": {"electron": {"density_of_states": 1.6, "harmonic_mean": 1.3}, "hole": {"density_of_states": 3.1, "harmonic_mean": 2.7}}}, "notes_on_the_results": {"notes_with_values_in_HSE06_unless_they_name_another_method": ["This Te_O(+3) lies 0.23 eV above the lowest that was found at that charge, which lies on site 1 of O's 2 kinds (4 Hf at a mean 2.20 Å in the crystal). The level between the two charges' lowest states, which needs a change of site, is at 2.08 eV from the valence band's edge.", "In Te_O(+3), Te has left its site.", "Te_O(+3) is never the lowest charge (a negative U), by at least 0.42 eV: +4 and +2 are equal at 2.50 eV from the valence band's edge, though their lowest states and its own aren't all on one kind of site.", "In Te_O(+2), Te has left its site."]}, "run_times": ["HSE06 relaxation and search for lower electronic states in our DFT code, 4 runs (144 atoms): 27 to 41 s each on one H200.", "HSE06 in our DFT code: both charges' relaxations, the points of both curves, and the searches for lower electronic states (144 atoms): 244 s on one H200.", "HSE06 relaxation of the perfect supercell, and band edges in the primitive cell, in our DFT code (144 atoms): 19 s on one H200.", "HSE06 electron–phonon couplings with the band edges in our DFT code (144 atoms): 149 s on one H200.", "DD-r²SCAN in our DFT code: both charges' relaxations, the points of both curves, and the searches for lower electronic states (144 atoms): 299 s on one H200.", "DD-r²SCAN relaxation of the perfect supercell, and band edges in the primitive cell, in our DFT code (144 atoms): 17 s on one H200.", "HISS in our DFT code: both charges' relaxations, the points of both curves, and the searches for lower electronic states (144 atoms): 298 s on one H200.", "HISS relaxation of the perfect supercell, and band edges in the primitive cell, in our DFT code (144 atoms): 49 s on one H200.", "r²SCAN in our DFT code: both charges' relaxations, the points of both curves, and the searches for lower electronic states (144 atoms): 1,089 s on 32 vCPUs (AMD EPYC).", "r²SCAN relaxation of the perfect supercell, and band edges in the primitive cell, in our DFT code (144 atoms): 20 s on 32 vCPUs (AMD EPYC)."]}